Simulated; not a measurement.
{"formula": "CuAlTe0.5Se1.5", "space_group": "I-42d", "property": "random alloy", "of": {"alloy": "CuAl(Te1-xSex)2", "x": 0.75}, "method": {"name": "r²SCAN+rVV10 on a special quasirandom cell of 96 atoms, at 0 K and without the entropy of mixing; the gap is HSE06's without spin–orbit coupling, self-consistent on one k-point, plus what a dense mesh adds in the end members, and with degenerate band edges averaged", "program": "The DFT code, and icet 4.0 for the arrangement", "known_error": "In our tests on 14 alloys of tetrahedral semiconductors, the gap (with spin–orbit coupling, where that was calculated) was on average 0.2 eV narrower than the measured one (mostly at low temperature); outside the nitrides the bowing was on average 0.1 eV off, and usually too small; and six alloys' interaction parameters lay on average 0.03 eV from those fitted to phase diagrams, usually above."}, "notes": ["The distances are means over each shared site's 4 nearest atoms.", "The formation energy is relative to fcc Cu, fcc Al, trigonal Se and trigonal Te."], "structure": {"cell": {"a": 5.683, "c": 11.246}, "sites": [["Cu", "4a", 0, 0, 0], ["Al", "4b", 0, 0, 0.5], [{"Te": 0.25, "Se": 0.75}, "8d", 0.249, 0.25, 0.125]], "relaxed_in": "r²SCAN+rVV10", "starting_structure": "one between the relaxed CuAlTe2 and CuAlSe2, both begun in the structure of CuAlTe2, which is a calculated one from the Materials Project"}, "values": {"band_gap_eV": 2.12, "band_gap_with_spin_orbit_eV": 2.07, "gap_type": "direct", "valence_top_at": "Γ", "conduction_bottom_at": "Γ", "bowing_at_this_x_eV": 1.05, "end_members_gaps_in_this_structure_eV": {"CuAlTe2": 2.27, "CuAlSe2": 2.33}, "mixing_energy_meV_per_atom": 16.1, "interaction_parameter_eV_per_shared_site": 0.172, "formation_energy_eV_per_atom": -0.636, "density_g_per_cm3": 4.99, "volume_Å3_per_atom": 22.7, "volume_above_vegards_law_percent": 0.0, "mean_nearest_neighbour_distances_Å": {"Cu–Te": 2.54, "Cu–Se": 2.42, "Al–Te": 2.59, "Al–Se": 2.41}}, "ground_state": {"method": "r²SCAN+rVV10", "program": "dft", "energy_above_hull_meV_per_atom": 16}, "notes_on_the_results": {"notes": ["The gap with spin–orbit coupling is HSE06's, less the 0.05 eV that the coupling takes from r²SCAN+rVV10's gap in this cell.", "The structure is the supercell's average, in CuAlTe2's symmetry, and the atoms lie up to 0.24 Å from its sites. A learned potential took the relaxation's first steps, and DFT finished it."]}, "run_times": {"this_property": ["r²SCAN+rVV10 single point, 7 runs (8 atoms): from 4 s (32 k-points) to 15 s (245 k-points) on 4 vCPUs (AMD EPYC), summing to 71 s.", "r²SCAN+rVV10 relaxation, 2 runs (8 atoms, 75 k-points, 5 steps): 21 s each on 4 vCPUs (AMD EPYC).", "r²SCAN+rVV10 relaxation (96 atoms, 2×2×2 k-mesh, 4 steps): 2.6 min on 16 vCPUs (AMD EPYC).", "r²SCAN+rVV10 single point with band energies, 6 runs (8 atoms): from 8 s (75 k-points, bands at 30 k-points) to 17 s (75 k-points, bands at 38 k-points) on 4 vCPUs (AMD EPYC), summing to 61 s.", "r²SCAN+rVV10 single point with band energies (96 atoms, 1 k-point, bands at 1 k-point): 33 s on 16 vCPUs (AMD EPYC).", "r²SCAN+rVV10+SOC single point with band energies, 3 runs (8 atoms): from 21 s (12 k-points, bands at 3 k-points) to 31 s (32 k-points, bands at 9 k-points) on 4 vCPUs (AMD EPYC), summing to 74 s.", "r²SCAN+rVV10+SOC single point with band energies, 2 runs: 13 s (8 atoms, 32 k-points, with a search for the band edges over many further k-points) and 2.2 min (96 atoms, 1 k-point, bands at 1 k-point) on 16 vCPUs (AMD EPYC).", "The learned potential PET-MAD, first guess at the structure, which DFT may not use (8 atoms): 10 s on 4 vCPUs (Intel Xeon).", "The learned potential PET-MAD, relaxations of the shaken end members, with the choice of their supercell (96 atoms): 40 s on 4 vCPUs (Intel Xeon).", "HSE06 single point with band energies, 4 runs (8 atoms, bands at 3 k-points): from 25 s (12 k-points) to 43 s (75 k-points) on 16 vCPUs (AMD EPYC), summing to 2.4 min.", "icet and the learned potential PET-MAD, search for a special quasirandom structure, and its relaxation to start DFT from (96 atoms): 30 s on 4 vCPUs (Intel Xeon).", "HSE06 single point with unfolded bands (96 atoms, 1 k-point, bands at 1 k-point): 19 min on 32 vCPUs (AMD EPYC).", "Together these used 13 vCPU-hours.", "Of these, the runs added for a random alloy's supercell (methods run: r²SCAN+rVV10, a learned potential, HSE06, r²SCAN+rVV10+SOC) used 12 vCPU-hours.", "A calculation may also rest on runs that weren't added for it.", "Its runs, timed or not, include those on its pure end members."]}}